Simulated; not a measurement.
{"film": "amorphous Ga–Zn oxide (Ga:Zn = 1:1)", "defect": "an oxygen vacancy", "method": "Plane-wave PAW DFT in VASP 6.6.1, with the potentials In_d, Ga_d_GW, Zn, O and H, at 450 eV, in a periodic amorphous cell of about 72 metal atoms, made self-consistent at the one k-point (¼, ¼, ¼). Each run begins with a rough one in PBEsol, which in a charged cell gives a BRMIX warning, as it starts from neutral atoms. Every run is a single point at a structure that r²SCAN relaxed in our DFT code, in a cell that a learned potential had quenched. A defect's structure is a minimum from a search about one site. It needn't be the lowest there, nor its charge the stable one. The cell has one defect for about 100 O, and a uniform background cancels any charge. Its O are matched to the perfect film's by the least movement, which also names any vacant site, and a distance from the defect is from the nearest of that site and its H. The O K edge is the absorption of X-rays by one O's 1s electron, in the dipole approximation, as the mean of three polarisations. The cell is made self-consistent, without spin, with a whole 1s electron or half of one taken from that O and from the cell, in the meta-GGA r²SCAN or LAK. With that density held, the empty levels are found at four special k-points. A line's energy is its level, plus the cost in total energy of the whole hole in the same functional, plus one constant for each method, which puts crystalline ZnO's highest peak at 537.6 eV, the median of seven published spectra, which span 1.1 eV. Lines are Gaussians, 1 eV wide at half height, and there are no vibrations or excitations of a second electron. Everything is for 528 to 548 eV. The edge is where the cross-section first reaches 0.25 Mb, the mean energy is weighted by it, and a peak is a maximum that stands out by 3% of the highest. An initial-state shift is the depth of r²SCAN's 1s level with no hole, less the mean in the perfect cell. For that, the levels of the half of the atoms that lie furthest from the defect are aligned with the perfect cell's. The O is the hydroxyl's, or at a vacancy the one within 4 Å whose level the vacancy changes most, up or down. It's compared with the O at the same site of the perfect film. A film's spectrum would be the mean over all its O. The initial-state shifts aren't corrected for the charged defect's periodic images or background. In, Ga and Zn count as bonded to O within 2.65, 2.35 and 2.5 Å, and to H within 2.45, 2.2 and 2.25, and H to O within 1.3.", "film's_making": "The film is modelled by 8 cubic, periodic and stoichiometric cells of 162 atoms, with no surface and no hydrogen of their own. A learned potential cooled each from a melt, at 10 K/ps from 1,900 to 700 K, at no pressure. r²SCAN relaxed the cells to zero pressure, though a cube keeps a shear stress of about 1 GPa, and aged them: it put a vacancy (neutral, and +2) or a proton at each O, or a hydride beside each metal atom, relaxed, undid that and relaxed again, and kept any form that was over 0.04 eV lower with no O–O or metal–metal bond. A wider search can still find lower ones. A sputtered or ALD film isn't made so, and its structure may differ.", "known_errors": "At three sites in r²SCAN with a whole hole, a 3×3×3 mesh in place of the four k-points changed the cross-section by 1% on average, and moved the edge and peaks by at most 0.1 eV, though a faint peak can come or go. No larger cell was tried, and no second code has repeated a spectrum.", "lab_check": "Six measured peaks of crystalline β-Ga₂O₃, In₂O₃ and Mg(OH)₂ were compared with our nearest ones. On the scale that we had fixed beforehand, from the highest peaks of ZnO and MgO, r²SCAN's with a whole hole were 1.0 eV off on average, or 30% of the peaks' spacing, which misses our bar of 15%. That matched different peaks of MgO, so after seeing the spectra we set the scale here on ZnO alone. On it the miss is 0.5 eV (15%) with a whole hole in either functional, which is no fresh test. Half a hole does as well on the oxides, but gives no separate first peak in the hydroxide. The heights weren't checked, and we found no measured spectrum of a film like these or of a defect.", "series": "O K edges: oxygen vacancies in amorphous Ga–Zn oxide (Ga:Zn = 1:1)", "cell": {"name": "cell 2, site 102", "atoms_with_no_defect": "Ga36 Zn36 O90", "side_Å": 12.53, "film's_density_g/cm³": 5.17}, "charge": "+2", "metals_about_the_vacant_site_in_the_perfect_film": "GaZn3", "atoms_within_4_Å_of_the_defect_or_described_below,_by_their_numbers_in_this_cell,_xyz_in_Å": "the vacant site: 0.00 0.00 0.00; O 134: 1.62 1.02 -0.44; O 106: -0.57 -0.17 1.92; Ga 9: -0.37 -1.77 1.11; Zn 40: 1.35 0.49 1.62; Zn 58: 1.72 -0.93 -1.09; Zn 36: 0.03 2.01 -0.99; O 102: 1.45 -1.60 0.78; O 130: -1.21 -2.21 -0.56; O 104: -2.03 -0.03 -2.12; O 101: -1.99 2.14 -0.43; Ga 19: -1.05 -1.59 -2.29; O 110: 0.70 -1.21 -2.71; Ga 24: -3.07 0.63 -0.69; O 109: -3.29 -0.54 0.65; O 126: 0.02 1.98 -2.88; O 158: 1.36 2.25 2.37; Zn 65: -1.42 3.03 1.20; Ga 18: -1.62 0.62 3.23; O 79: 0.28 3.67 0.01; Ga 20: 3.48 1.28 -0.15; O 97: 3.38 0.61 1.56; O 82: 3.65 -0.78 -1.00; O 124: -0.58 -3.54 1.52; Ga 23: -1.45 1.11 -3.48", "about_this_form": ["The film doesn't go back once this defect is undone, so its changes include a lasting rearrangement."], "O": "atom 130", "is": "the most changed O within 4 Å", "neighbours_(and_how_many_O_each_metal_has)": "Ga at 1.85 Å (4 O), Ga at 1.92 Å (4 O), Ga at 2.01 Å (5 O), Zn at 2.22 Å (4 O)", "from_the_defect_Å": 2.58, "in_the_perfect_film": "Ga at 1.80 Å (4 O), Ga at 1.87 Å (5 O), Ga at 1.88 Å (5 O)", "moved_from_there_Å": 0.32, "initial-state_shift_in_r²SCAN_eV": 0.62, "of_which_the_change_from_the_perfect_film_eV": 0.89, "absorption_in_the_perfect_film": {"cross-section_in_Mb_at_every_0.5_eV_from_528_eV": {"r²SCAN, whole hole": "0.00 0.00 0.00 0.00 0.00 0.00 0.00 0.01 0.05 0.12 0.24 0.45 0.76 1.03 1.03 0.78 0.62 0.62 0.62 0.65 0.73 0.86 0.98 1.01 0.90 0.73 0.68 0.74 0.76 0.75 0.66 0.55 0.46 0.38 0.34 0.32 0.31 0.30 0.32 0.34 0.37", "r²SCAN, half a hole": "0.00 0.00 0.00 0.00 0.00 0.00 0.01 0.04 0.08 0.14 0.23 0.37 0.57 0.84 0.93 0.80 0.71 0.64 0.64 0.70 0.76 0.84 1.03 1.15 1.00 0.83 0.86 0.93 0.99 0.98 0.92 0.79 0.62 0.51 0.45 0.43 0.39 0.38 0.39 0.41 0.46", "LAK, whole hole": "0.00 0.00 0.00 0.00 0.00 0.00 0.00 0.02 0.05 0.12 0.24 0.45 0.73 0.97 0.98 0.75 0.62 0.60 0.60 0.64 0.71 0.83 0.95 0.98 0.86 0.68 0.62 0.70 0.73 0.72 0.65 0.55 0.47 0.39 0.33 0.31 0.31 0.30 0.31 0.34 0.37"}, "peaks_in_eV_(and_Mb)": {"r²SCAN, whole hole": "534.7 (1.07), 539.4 (1.01), 542.2 (0.76)", "r²SCAN, half a hole": "534.9 (0.94), 539.4 (1.15), 542.2 (1.00)", "LAK, whole hole": "534.7 (1.01), 539.3 (0.98), 542.2 (0.73)"}, "edge_eV": {"r²SCAN, whole hole": 533.04, "r²SCAN, half a hole": 533.1, "LAK, whole hole": 533.02}, "mean_energy_eV": {"r²SCAN, whole hole": 539.45, "r²SCAN, half a hole": 539.96, "LAK, whole hole": 539.46}}, "absorption_with_the_defect": {"cross-section_in_Mb_at_every_0.5_eV_from_528_eV": {"r²SCAN, whole hole": "0.00 0.00 0.00 0.00 0.00 0.00 0.00 0.01 0.03 0.09 0.19 0.39 0.72 1.14 1.40 1.34 1.00 0.75 0.80 0.82 0.79 0.93 0.99 0.80 0.69 0.63 0.54 0.51 0.52 0.49 0.45 0.44 0.42 0.38 0.35 0.32 0.29 0.28 0.30 0.31 0.31", "r²SCAN, half a hole": "0.00 0.00 0.00 0.00 0.00 0.00 0.00 0.02 0.05 0.11 0.19 0.32 0.53 0.81 1.17 1.35 1.09 0.97 0.96 0.85 0.92 1.21 1.26 1.06 0.91 0.81 0.73 0.70 0.66 0.61 0.63 0.62 0.53 0.47 0.43 0.38 0.35 0.36 0.36 0.36 0.37", "LAK, whole hole": "0.00 0.00 0.00 0.00 0.00 0.00 0.00 0.01 0.04 0.10 0.21 0.40 0.73 1.10 1.34 1.28 0.94 0.73 0.79 0.78 0.76 0.90 0.95 0.76 0.65 0.61 0.52 0.49 0.50 0.47 0.45 0.44 0.41 0.37 0.34 0.31 0.28 0.28 0.29 0.30 0.30"}, "peaks_in_eV_(and_Mb)": {"r²SCAN, whole hole": "535.1 (1.41), 537.3 (0.83), 538.8 (1.01)", "r²SCAN, half a hole": "535.4 (1.35), 538.8 (1.29)", "LAK, whole hole": "535.2 (1.36), 537.2 (0.81), 538.8 (0.97)"}, "edge_eV": {"r²SCAN, whole hole": 533.18, "r²SCAN, half a hole": 533.25, "LAK, whole hole": 533.14}, "mean_energy_eV": {"r²SCAN, whole hole": 538.91, "r²SCAN, half a hole": 539.37, "LAK, whole hole": 538.9}}, "change_from_the_perfect_film_eV": {"edge": {"r²SCAN, whole hole": 0.14, "r²SCAN, half a hole": 0.15, "LAK, whole hole": 0.12}, "mean energy": {"r²SCAN, whole hole": -0.54, "r²SCAN, half a hole": -0.59, "LAK, whole hole": -0.56}}, "run_times": ["r²SCAN ground state, with core levels and field gradients, in VASP, 2 runs (161 to 162 atoms): 400 to 597 s each on 16 vCPUs (Intel Xeon).", "r²SCAN single point with a core hole, and its absorption at that density, in VASP, 2 runs (161 to 162 atoms): 1,514 to 1,715 s each on 16 vCPUs (AMD EPYC, Intel Xeon).", "r²SCAN single point with half a core hole, and its absorption at that density, in VASP, 2 runs (161 to 162 atoms): 1,264 to 1,825 s each on 16 vCPUs (AMD EPYC, Intel Xeon).", "LAK single point with a core hole, and its absorption at that density, in VASP, 2 runs (161 to 162 atoms): 983 to 1,816 s each on 16 vCPUs (AMD EPYC, Intel Xeon).", "LAK ground state, with core levels and field gradients, in VASP, 2 runs (161 to 162 atoms): 536 to 660 s each on 16 vCPUs (AMD EPYC, Intel Xeon)."]}